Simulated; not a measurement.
{"material": "amorphous Zr₀.₇Ti₀.₃O₁.₄₅N₀.₃₆ on 4H-SiC", "family": "amorphous insulators on GaN and silicon carbide", "design": {"channel": "4H-SiC", "host": "Zr", "guest": "Ti", "share": 0.3, "nitrogen": 0.2}, "what": "one cell of amorphous Zr₀.₇Ti₀.₃O₁.₄₅N₀.₃₆", "formula": "Ti11Zr26N14O53", "method": "Quenched from the melt with the learned potential PET-MAD, which also gave the vibrations, and relaxed with its cell in r²SCAN (our DFT code). The gap with vibrations is from one snapshot, so its difference from the gap at rest is noisy. A gap is at Γ. It passes over one filled level for every 20 anions, and up to as many empty ones that are spread over fewer than ten atoms. The optical permittivity is from r²SCAN in VASP.", "check_against_measurements": {"summary": "Barriers for holes were compared with 18 photoemission values from three groups, mostly of simple oxides on GaN. A change of insulator within one group's values was 0.63 eV off, against 1.03 eV for predicting no change, but among the metal oxides alone it was hardly better than predicting no change. Barriers for electrons failed the same check (1.6 eV off, no better than no change), and oxynitrides, the interface's own dipole and the other properties are unchecked.", "properties": {"barrier for holes": {"bar": "missed, with an error in a change of 0.63 eV, where 0.5 was allowed and predicting no change gives 1.03", "least_change_taken_as_resolved": "0.65 eV"}}, "failed": {"barrier for electrons": "an error in a change of 1.63 eV, against a bar of 0.50 and 1.60 for predicting no change"}}, "known_limit": "Against 12 measured cases on GaN and SiC, ten of this method's conduction edges were within about 0.8 eV, as often high as low. MgO's was about 3 eV too low, and that of an oxide of Al and Ti 1.5 eV too high. So a change in the barrier for electrons between insulators was no better than predicting none.", "caveats": ["By our own rule, a cell is partly crystallised if its cations' strongest Bragg peak is over half a perfect crystal's. Glassy ones have 0.15 to 0.4 of it, and some lie between.", "The hybrid's gaps of these glasses can miss those of real films by about 2 eV either way. Silica's is 9.9 eV against a measured 8.9 (Afanas'ev and Stesmans, 2000), and MgO's barriers on GaN are 2.3 eV for holes and 0.1 for electrons, against a measured 1.2 and 2.8 (Supardan and colleagues, 2019)."], "quench_ps": 14.4, "partly_crystallised": false, "density_g_cm3": 4.844, "optical_permittivity_zz": 5.233, "gap_ev": {"r2scan": 3.007, "hse06": 3.913, "dielectric_dependent_pbe0": 4.182, "dielectric_dependent_pbe0_with_vibrations": 3.954}, "cations": {"Ti": {"anions_around": 5.091, "median_bond_angstrom": 1.95}, "Zr": {"anions_around": 6.462, "median_bond_angstrom": 2.151}}, "largest_force_left_ev_angstrom": 0.052, "structure_from_learned_potential": {"lattice_angstrom": [[11.016, 0.0, 0.0], [0.0, 11.016, 0.0], [0.0, 0.0, 11.016]], "sites_fractional": [["N", 0.8083, 0.3162, 0.059], ["O", 0.7741, 0.1023, 0.7922], ["Zr", 0.9738, 0.3992, 0.9584], ["O", 0.8831, 0.7826, 0.8808], ["Ti", 0.42, 0.6818, 0.9939], ["Zr", 0.4261, 0.1766, 0.1227], ["O", 0.3546, 0.8309, 0.9], ["O", 0.1329, 0.4795, 0.0772], ["Zr", 0.5668, 0.9089, 0.098], ["O", 0.2967, 0.9197, 0.3925], ["O", 0.0926, 0.5415, 0.8513], ["O", 0.2594, 0.0686, 0.1248], ["Zr", 0.1361, 0.1621, 0.4615], ["O", 0.3808, 0.5325, 0.0675], ["O", 0.139, 0.9604, 0.948], ["Zr", 0.9014, 0.1828, 0.1691], ["Ti", 0.1266, 0.3574, 0.2052], ["N", 0.2276, 0.9266, 0.615], ["Zr", 0.0979, 0.6409, 0.1956], ["O", 0.7462, 0.2135, 0.276], ["Zr", 0.7803, 0.4372, 0.6613], ["O", 0.8158, 0.5022, 0.4635], ["Ti", 0.6527, 0.0839, 0.3421], ["Ti", 0.892, 0.6568, 0.5359], ["O", 0.6222, 0.4052, 0.5527], ["Zr", 0.9701, 0.4042, 0.4308], ["O", 0.1195, 0.7792, 0.7766], ["O", 0.7171, 0.8193, 0.151], ["Zr", 0.2848, 0.7286, 0.7044], ["O", 0.1588, 0.3549, 0.445], ["O", 0.7831, 0.965, 0.3471], ["Zr", 0.7901, 0.9192, 0.8004], ["O", 0.63, 0.4691, 0.2485], ["Ti", 0.6833, 0.3197, 0.8998], ["O", 0.9475, 0.7405, 0.2408], ["O", 0.2893, 0.3251, 0.2111], ["Zr", 0.4231, 0.47, 0.2412], ["Ti", 0.6705, 0.1111, 0.6366], ["O", 0.4821, 0.0521, 0.7113], ["O", 0.3139, 0.551, 0.6421], ["O", 0.8906, 0.5686, 0.9628], ["Ti", 0.8522, 0.8709, 0.216], ["Ti", 0.0299, 0.6864, 0.8924], ["N", 0.7038, 0.9392, 0.6234], ["Zr", 0.6351, 0.5618, 0.4251], ["O", 0.0083, 0.2413, 0.323], ["N", 0.402, 0.2961, 0.6391], ["Zr", 0.8683, 0.9564, 0.5168], ["N", 0.842, 0.6091, 0.6897], ["O", 0.4621, 0.0373, 0.981], ["N", 0.8146, 0.1375, 0.5541], ["N", 0.2594, 0.584, 0.2934], ["Zr", 0.2424, 0.8897, 0.0779], ["Zr", 0.3602, 0.7571, 0.318], ["O", 0.6546, 0.775, 0.7623], ["O", 0.5103, 0.8485, 0.4508], ["N", 0.561, 0.1132, 0.4854], ["O", 0.6082, 0.2438, 0.7672], ["O", 0.0449, 0.5609, 0.4952], ["Zr", 0.927, 0.1858, 0.7119], ["O", 0.5764, 0.6939, 0.9683], ["O", 0.244, 0.7173, 0.5026], ["O", 0.1232, 0.7237, 0.0273], ["Zr", 0.1649, 0.155, 0.9688], ["Zr", 0.5021, 0.9144, 0.8278], ["N", 0.74, 0.725, 0.4744], ["O", 0.0119, 0.479, 0.2637], ["O", 0.9081, 0.0061, 0.1325], ["O", 0.3289, 0.6192, 0.8575], ["O", 0.5019, 0.2803, 0.2685], ["Zr", 0.2586, 0.456, 0.9251], ["N", 0.5681, 0.2867, 0.0305], ["Ti", 0.666, 0.3268, 0.165], ["Ti", 0.6169, 0.784, 0.5768], ["O", 0.0144, 0.1208, 0.8594], ["Zr", 0.4803, 0.462, 0.6806], ["N", 0.5493, 0.0439, 0.2194], ["Zr", 0.234, 0.5273, 0.4735], ["O", 0.1847, 0.8065, 0.2356], ["O", 0.1289, 0.3272, 0.8771], ["O", 0.44, 0.8255, 0.6688], ["Zr", 0.4082, 0.9775, 0.5337], ["O", 0.4103, 0.4476, 0.4305], ["O", 0.989, 0.799, 0.5202], ["Zr", 0.4478, 0.2664, 0.4675], ["O", 0.9461, 0.967, 0.6933], ["O", 0.4995, 0.6363, 0.3171], ["O", 0.4156, 0.4026, 0.8413], ["N", 0.0524, 0.259, 0.0899], ["O", 0.8563, 0.3368, 0.8167], ["O", 0.0928, 0.1488, 0.6297], ["N", 0.4091, 0.8015, 0.1325], ["Ti", 0.1531, 0.8686, 0.4791], ["O", 0.9354, 0.3441, 0.6016], ["O", 0.2602, 0.1073, 0.8076], ["Zr", 0.7387, 0.6383, 0.8668], ["O", 0.0469, 0.0036, 0.4272], ["O", 0.5492, 0.6222, 0.5805], ["N", 0.6591, 0.4758, 0.8152], ["Zr", 0.1211, 0.9824, 0.7628], ["O", 0.6578, 0.9332, 0.9317], ["O", 0.3147, 0.1395, 0.4542], ["Zr", 0.4151, 0.2131, 0.8072], ["O", 0.3231, 0.2581, 0.9815]]}, "structure_after_r2scan": {"lattice_angstrom": [[10.74, -0.098, -0.087], [-0.098, 11.326, 0.07], [-0.087, 0.07, 11.112]], "sites_fractional": [["N", 0.8023, 0.3136, 0.062], ["O", 0.7595, 0.0933, 0.7723], ["Zr", 0.9781, 0.3953, 0.9528], ["O", 0.8795, 0.781, 0.8837], ["Ti", 0.4261, 0.689, 0.9938], ["Zr", 0.4249, 0.1894, 0.1259], ["O", 0.3427, 0.8385, 0.9189], ["O", 0.132, 0.4773, 0.075], ["Zr", 0.5649, 0.9267, 0.0906], ["O", 0.2954, 0.9195, 0.3886], ["O", 0.0989, 0.5408, 0.8514], ["O", 0.2575, 0.0684, 0.1219], ["Zr", 0.1208, 0.1607, 0.466], ["O", 0.3778, 0.5459, 0.0665], ["O", 0.1287, 0.9574, 0.9513], ["Zr", 0.9026, 0.1844, 0.1703], ["Ti", 0.1278, 0.3598, 0.2002], ["N", 0.2273, 0.9198, 0.6165], ["Zr", 0.0954, 0.6392, 0.1925], ["O", 0.7572, 0.2195, 0.2872], ["Zr", 0.7929, 0.4368, 0.6691], ["O", 0.8233, 0.5063, 0.4669], ["Ti", 0.6615, 0.087, 0.341], ["Ti", 0.9027, 0.6492, 0.5413], ["O", 0.6321, 0.4195, 0.5634], ["Zr", 0.9733, 0.405, 0.4294], ["O", 0.1221, 0.7745, 0.7762], ["O", 0.7258, 0.8418, 0.1226], ["Zr", 0.287, 0.7277, 0.6944], ["O", 0.1624, 0.3543, 0.4548], ["O", 0.7801, 0.9559, 0.3418], ["Zr", 0.7728, 0.9066, 0.7953], ["O", 0.6421, 0.4755, 0.2627], ["Ti", 0.6692, 0.3355, 0.9243], ["O", 0.9457, 0.7442, 0.2331], ["O", 0.2949, 0.3282, 0.2104], ["Zr", 0.4306, 0.4761, 0.2381], ["Ti", 0.6712, 0.0925, 0.6183], ["O", 0.4767, 0.0706, 0.6923], ["O", 0.3095, 0.5508, 0.643], ["O", 0.8955, 0.5631, 0.962], ["Ti", 0.8575, 0.8777, 0.2089], ["Ti", 0.0276, 0.6825, 0.888], ["N", 0.6924, 0.9312, 0.6134], ["Zr", 0.6373, 0.5638, 0.4326], ["O", 0.0126, 0.2461, 0.3202], ["N", 0.4153, 0.3068, 0.6316], ["Zr", 0.8643, 0.9353, 0.5119], ["N", 0.8708, 0.598, 0.6957], ["O", 0.4639, 0.0572, 0.9915], ["N", 0.8191, 0.1162, 0.54], ["N", 0.2624, 0.5832, 0.291], ["Zr", 0.2381, 0.8899, 0.0804], ["Zr", 0.3663, 0.7574, 0.3182], ["O", 0.6792, 0.7508, 0.7466], ["O", 0.5025, 0.8403, 0.4533], ["N", 0.5548, 0.1122, 0.4729], ["O", 0.5879, 0.2297, 0.8361], ["O", 0.0526, 0.5565, 0.4937], ["Zr", 0.9199, 0.1773, 0.7087], ["O", 0.587, 0.677, 0.9731], ["O", 0.2484, 0.7165, 0.4988], ["O", 0.1203, 0.7189, 0.0245], ["Zr", 0.1631, 0.1508, 0.9699], ["Zr", 0.4489, 0.9597, 0.8332], ["N", 0.7434, 0.7222, 0.4868], ["O", 0.0123, 0.4762, 0.2618], ["O", 0.9214, 0.0142, 0.1379], ["O", 0.3427, 0.6301, 0.8531], ["O", 0.5103, 0.2841, 0.2797], ["Zr", 0.2615, 0.4676, 0.9233], ["N", 0.555, 0.3298, 0.0598], ["Ti", 0.6703, 0.337, 0.1854], ["Ti", 0.6137, 0.776, 0.5828], ["O", 0.0152, 0.1151, 0.8533], ["Zr", 0.4847, 0.4709, 0.6794], ["N", 0.5594, 0.0587, 0.2124], ["Zr", 0.2413, 0.5263, 0.4719], ["O", 0.1872, 0.7991, 0.233], ["O", 0.1321, 0.3261, 0.8749], ["O", 0.4429, 0.8344, 0.6849], ["Zr", 0.4111, 0.9747, 0.529], ["O", 0.4182, 0.4467, 0.4253], ["O", 0.9939, 0.7932, 0.5186], ["Zr", 0.4366, 0.2624, 0.4589], ["O", 0.9366, 0.9518, 0.6947], ["O", 0.506, 0.6374, 0.3142], ["O", 0.407, 0.4072, 0.8349], ["N", 0.0541, 0.26, 0.0865], ["O", 0.858, 0.3272, 0.8161], ["O", 0.0914, 0.136, 0.6358], ["N", 0.4186, 0.8103, 0.1358], ["Ti", 0.1558, 0.8678, 0.4769], ["O", 0.9279, 0.3272, 0.5917], ["O", 0.2767, 0.0821, 0.8195], ["Zr", 0.74, 0.6327, 0.8725], ["O", 0.0446, 0.999, 0.4279], ["O", 0.5326, 0.6248, 0.575], ["N", 0.6599, 0.4742, 0.8113], ["Zr", 0.114, 0.9716, 0.7656], ["O", 0.6203, 0.9225, 0.9039], ["O", 0.3021, 0.1361, 0.4573], ["Zr", 0.4048, 0.2269, 0.7956], ["O", 0.3244, 0.2548, 0.9777]]}, "run_times": ["r²SCAN and HSE06 on the channel's crystal in our DFT code (8 atoms): 8 s on 16 vCPUs (Intel Xeon).", "melt, quench and vibrations of the glass with PET-MAD, 6 runs (104 atoms): 1,707 to 2,319 s each on 4 vCPUs (AMD EPYC).", "r²SCAN relaxation of the glass in our DFT code, 6 runs (104 atoms): 176 to 435 s each on 16 vCPUs (AMD EPYC, Intel Xeon).", "levels of the glass in our DFT code, once with HSE06 and twice with dielectric-dependent PBE0, 6 runs (104 atoms): 239 to 404 s each on 16 vCPUs (AMD EPYC, Intel Xeon).", "melt and quench of the insulator on the channel with PET-MAD, 10 runs (272 atoms): 849 to 2,613 s each on 16 vCPUs (AMD EPYC, Intel Xeon).", "r²SCAN relaxation of the stack in our DFT code, 10 runs (368 atoms): 229 to 447 s each on 16 vCPUs (Intel Xeon)."]}